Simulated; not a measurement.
{"formula": "HfZr5", "space_group": "P6/mmm", "property": "phonon-limited electrical resistivity", "method": {"name": "Harmonic phonons and their coupling to the electrons by linear response in r²SCAN, without spin–orbit coupling, and then the Boltzmann equation, whose result our own script scales to the converged plasma energy", "program": "dft", "known_error": "In our tests it gave 0.35 to 1.6 times the measured resistivities of 37 compounds, and typically 0.85 times."}, "notes": ["Hf and Zr are ordered here on sites with like surroundings, over which a real sample may mix them at random. The resistivity is the ordered model's. Scattering by disorder is left out, and can far outweigh the phonons', so the disordered alloy's may be many times higher.", "The mesh of phonons stands for a supercell 13 Å wide. The electrons' smearing of 0.4 eV, with which the phonons were calculated, can hide a weak charge-density wave. For the sums over the Fermi surface, the phonons and their coupling were interpolated onto a much denser mesh.", "The resistivity that is given without an axis is the inverse of the conductivity's mean over directions, the mean free path is a mean too, and the plasma energy a root mean square.", "In our tests on 20 superconductors, λ in r²SCAN was typically 1.5 times the value inferred from experiment."], "caution": "Some of these results are doubtful; see the notes after them.", "values": {"resistivity_300K_microohm_cm": 38, "resistivity_by_axis_300K_microohm_cm": {"a": 39, "c": 36}, "resistivity_rise_300K_percent_per_K": 0.35, "resistivity_77K_microohm_cm": 6.5, "resistivity_of_8nm_wire_along_best_of_three_axes_300K_microohm_cm": 53, "current_weighted_mean_free_path_300K_nm": 4.3, "drude_lifetime_300K_fs": 8.9, "electronic_thermal_conductivity_by_wiedemann_franz_300K_W_per_m_K": 19, "plasma_energy_eV": 3.8, "plasma_energy_by_axis_eV": {"a": 3.8, "c": 3.9}, "root_mean_square_fermi_speed_1e6_m_per_s": 0.42, "states_of_both_spins_at_fermi_level_per_eV_per_atom": 0.7, "electron_phonon_coupling_lambda": 0.46, "transport_electron_phonon_coupling": 0.46, "phonon_energy_below_which_half_of_the_transport_coupling_lies_meV": 14, "phonon_energy_below_which_half_of_the_resistivity_at_77K_lies_meV": 14}, "structure": {"cell": {"a": 5.026, "c": 6.282}, "sites": [["Hf", "1a", 0, 0, 0], ["Zr", "1b", 0, 0, 0.5], ["Zr", "4h", "1/3", "2/3", 0.2486]], "relaxed_in": "r²SCAN", "starting_structure": "a calculated one from the Alexandria database"}, "ground_state": {"method": "r²SCAN", "program": "dft", "energy_above_hull_meV_per_atom": 1, "magnetic_order": "none"}, "notes_on_the_results": {"notes": ["The density of states is averaged over much less than 0.1 eV, and a mean over that range differs from it.", "In μΩ cm, the resistivity is 1207 times the transport coupling, λ_tr, over the square of the plasma energy in eV, times 0.97 for how fully 300 K excites the phonons, and times 1.02 for the rest: the current favours the states that scatter least, and the bands change within kT of the Fermi level. The rise with temperature and the value at 77 K are by Ziman's formula, which at 77 K lay 10 to 80% above the full Boltzmann equation in our tests.", "The wire is a square one along c, the best of three directions at right angles, whose walls scatter every electron diffusely. Wires in other directions may differ: in our two tests on cubic metals, they gave up to 7% more in NiAl, and about twice as much in ReO₃.", "The mean free path isn't scaled to the converged plasma energy, and its convergence with the mesh for the Fermi surface wasn't checked. With an eighth of the points on the mesh for the Fermi surface, the resistivity comes out within 1%, and the wire's differs by under 1%. The full mesh's density of states is within 3% of the converged one. The phonons' own mesh wasn't refined. At q = (0.5, 0, 0) and q = (0.5, 0, 0.5) in the reciprocal axes of the cell that is given, where a distortion would double the primitive cell, the phonons are merely interpolated, so an instability there could be missed."]}, "run_times": {"this_property": ["r²SCAN single point, 2 runs (6 atoms): 6 s (100 k-points) and 19 s (800 k-points) on 4 vCPUs (Intel Xeon).", "r²SCAN relaxation (6 atoms, 384 k-points, 2 steps): 13 s on 4 vCPUs (Intel Xeon).", "r²SCAN DFPT electron–phonon coupling with its ground state, Boltzmann resistivity and Eliashberg equations (6 atoms, 486 k-points, 18-point q-mesh, 9,216-point fine k- and q-mesh): 8.3 min on 60 vCPUs (Intel Xeon).", "Together these used 8.3 vCPU-hours."]}}